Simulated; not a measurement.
{"material": "Tm on InP(110)", "family": "semiconductors under one contact", "design": {"semiconductor": "InP", "face": "(110)", "contact": "Tm"}, "name": "Tm on InP(110)", "semiconductor": "InP", "semiconductor_face": "(110)", "contact": "Tm", "contact_structure": "hcp", "contact_space_group": "P6_3/mmc", "spin": "none, so any magnetic order is left out", "terminating_element": null, "segregated_element": null, "method": "Periodic cells of alternating semiconductor and contact, each with two interfaces and its own orientation of the contact, which takes the strain. The learned potential PET-MAD chose each cell's endings and arrangement. Our DFT code then relaxed all but the semiconductor's middle in r²SCAN (PAW, 480 eV). A barrier joins r²SCAN's Fermi level to the bulk's HSE06 band edges through the electrostatic potential in that middle, with spin–orbit coupling in the valence edge. It and the interface energy are means of the cell's two interfaces. The interface energy is against the bulk semiconductor and the strained contact, whose strain energy is the learned potential's, at the chemical potentials given, which are in the middle of any range that is left free, and against the pure element for any added atoms. That with no reservoir has each cell at the potentials that favour it least, of those that the two crystals allow. A relaxation has settled once its forces are under 0.12 eV/Å and the next step promises under 0.03 eV, or once they are under 0.35 eV/Å and two steps have gained under 0.03 eV.", "check_against_measurements": {"summary": "The calculated electron barriers were compared with 84 published values, for cleanly laid metals and a few silicides on 16 semiconductors, and their difference between two semiconductors under one contact was 0.42 eV off (root mean square), or 0.38 eV without two partly finished cases. Diamond, SiC, GaN and ZnO were then set aside, as their barriers had been 0.6 to 1.2 eV off in separate checks of changing the contact, and on the other eleven it was 0.30 eV off, against 0.58 eV for predicting none, with barriers that were 0.16 eV too low on average, and nearly 0.4 eV on ZnS, ZnTe and CdTe. The difference between two contacts on one III–V crystal was worse than predicting none, and so was that between two nitrides or other such compounds on Si or Ge. On Ge, counting a later comparison, six of the seven contacts that were calculated under 0.35 eV measure 0.49 to 0.60. The ordered alloys, InAs, GaSb, AlSb, AlP, BP, BAs, BeTe, CdSe, the polar faces of CdS, compound contacts on any of these but Si and Ge, hole barriers, interface energies and the effect of changing the face are unchecked.", "properties": {"electron barrier": {"bar": "missed, with an error in a change of 0.42 eV, against a bar of 0.40 and 1.50 for predicting no change, once two partly finished cases are counted", "least_change_taken_as_resolved": "0.45 eV"}}, "failed": {"a barrier's change between two contacts on one III–V crystal": "an error in a change of 0.22 eV, against a bar of 0.40 and 0.17 for predicting no change", "a barrier's change between two nitrides or other such compounds on Si or Ge": "an error in a change of 0.36 eV, against a bar of 0.40 and 0.26 for predicting no change"}}, "known_limit": "Where our DFT code holds a lanthanide's 4f shell in the core, it uses pslibrary's PAW files with an added f projector. That projector was set by agreement with VASP, so a repeat in VASP isn't wholly independent.", "notes": ["the 4f electrons of Tm are held in the core, as for a trivalent atom", "every interface is clean and at 0 K; the search lets the outer 3 to 4 Å of each crystal mix, which for a reactive metal can take up most or all of the contact, as that may be only 11 Å thick", "the search is short and can miss the lowest arrangement, and the barriers have no image lowering or band bending", "the k-mesh is shifted to leave out the zone's centre, so states at a band's very edge aren't sampled; a negative barrier means that the Fermi level lies in the band, and its size is rough", "VASP supplied the band edges' small steps from the k-mesh to the true extrema, and the spin–orbit shift", "the learned potential was given Y in place of Tm"], "caution": "Some of these results are doubtful; see the notes after them.", "electron_barrier_eV": -0.17, "hole_barrier_eV": 1.5, "hse06_band_gap_eV": 1.34, "interface_energy_J_per_m2": -3.82, "interface_energy_with_no_reservoir_J_per_m2": -3.67, "values_are": "means over the cells", "cells_without_a_result": 0, "barrier_standard_error_eV": 0.14, "barrier_standard_error_is": "from the 0.14 eV by which such a contact's cells usually scatter", "chemical_potentials_against_the_elements_eV": {"In": -0.38, "P": -0.38, "Tm": 0.0}, "cells": [{"contact_face": "(0001)", "contact_strains_percent": [-4.2, -6.2], "area_angstrom2": 98.6, "formula": "In49P54Tm62", "electron_barrier_eV": -0.17, "hole_barrier_eV": 1.5, "interface_energy_J_per_m2": -3.82, "depth_of_the_deepest_atom_whose_bonding_differs_from_the_bulks_angstrom": 4.3, "k_mesh": [4, 2, 1], "largest_force_eV_per_angstrom": 0.075, "relaxation_settled": true, "thickest_mixed_layer_angstrom": 8.8, "contact_atoms": 62, "contact_atoms_over_3.6_angstrom_from_the_semiconductors": 13, "structure_from_the_learned_potential": {"lattice_angstrom": [[0.0, 5.904, 0.0], [-16.698, 0.0, 0.0], [0.609, -3.208, 45.126]], "species": ["P", "In", "Tm", "Tm", "Tm", "Tm", "Tm", "Tm", "Tm", "Tm", "P", "Tm", "P", "In", "P", "In", "Tm", "Tm", "Tm", "Tm", "In", "Tm", "In", "P", "Tm", "P", "P", "Tm", "Tm", "In", "Tm", "P", "Tm", "Tm", "P", "Tm", "P", "In", "P", "In", "P", "In", "P", "In", "P", "In", "In", "In", "P", "P", "In", "P", "In", "In", "In", "In", "P", "P", "P", "P", "In", "In", "In", "In", "P", "P", "P", "P", "In", "In", "In", "In", "P", "P", "P", "P", "In", "In", "In", "In", "P", "P", "P", "P", "In", "In", "In", "In", "P", "P", "P", "P", "In", "In", "In", "In", "P", "P", "P", "P", "In", "P", "In", "In", "In", "P", "P", "P", "In", "In", "Tm", "P", "In", "Tm", "Tm", "P", "Tm", "P", "P", "Tm", "In", "P", "Tm", "Tm", "Tm", "P", "Tm", "P", "Tm", "Tm", "P", "Tm", "In", "In", "P", "Tm", "Tm", "Tm", "Tm", "Tm", "Tm", "Tm", "Tm", "Tm", "In", "Tm", "Tm", "Tm", "Tm", "Tm", "Tm", "Tm", "Tm", "Tm", "Tm", "Tm", "Tm", "Tm", "Tm", "Tm", "Tm", "Tm", "Tm", "Tm", "Tm"], "cartesian_positions_angstrom": [[-0.443, 0.891, -19.525], [-2.571, 3.728, -18.547], [-10.854, 0.34, -19.094], [-14.469, 0.102, -19.272], [-3.532, 0.772, -18.564], [-7.289, 0.625, -18.495], [-12.634, 3.178, -18.82], [-9.162, 3.368, -18.572], [-5.764, 3.64, -18.222], [0.639, 2.746, -17.812], [-10.969, 4.662, -16.789], [-0.655, 5.526, -16.782], [-13.813, 1.935, -16.386], [-1.895, 2.348, -15.958], [-7.884, 2.002, -15.938], [-3.829, 4.546, -15.948], [-10.891, 1.856, -16.009], [-5.054, 1.453, -15.449], [-13.781, 4.936, -15.956], [-8.324, 4.872, -15.402], [-1.902, -0.273, -13.836], [-15.868, 1.988, -14.213], [-11.358, 4.858, -14.135], [-15.996, 4.963, -14.286], [-7.665, 2.028, -12.978], [-7.42, 4.961, -12.77], [-4.758, 1.44, -12.658], [-4.714, 4.366, -12.946], [-12.09, 1.935, -12.959], [-2.049, 2.598, -12.537], [-14.566, 4.934, -11.924], [-14.559, 1.903, -11.786], [-2.097, 5.725, -10.753], [-9.879, 4.979, -11.531], [-9.907, 1.905, -11.392], [-6.308, 0.058, -10.331], [-4.185, 4.37, -9.589], [-6.591, 2.9, -9.73], [-12.503, 4.532, -9.646], [-1.945, 2.715, -9.575], [-16.591, 4.527, -9.603], [-14.527, 2.854, -9.378], [-8.454, 4.618, -9.176], [-10.495, 2.923, -9.138], [-6.209, 1.539, -7.429], [-4.171, 5.855, -7.33], [-12.569, 5.79, -7.382], [0.01, 5.838, -7.35], [-2.071, 1.443, -7.329], [-14.609, 1.437, -7.313], [-8.312, 0.141, -7.128], [-10.507, 1.404, -7.195], [-10.436, 2.952, -5.218], [-6.262, 2.952, -5.218], [-2.087, 2.952, -5.218], [-14.611, 2.952, -5.218], [-12.524, 4.428, -5.218], [-8.349, 4.428, -5.218], [-4.174, 4.428, -5.218], [0.0, 4.428, -5.218], [-8.349, 0.0, -3.131], [-4.174, 0.0, -3.131], [0.0, 0.0, -3.131], [-12.524, 0.0, -3.131], [-10.436, 1.476, -3.131], [-6.262, 1.476, -3.131], [-2.087, 1.476, -3.131], [-14.611, 1.476, -3.131], [-6.262, 2.952, -1.044], [-2.087, 2.952, -1.044], [-14.611, 2.952, -1.044], [-10.436, 2.952, -1.044], [-8.349, 4.428, -1.044], [-4.174, 4.428, -1.044], [0.0, 4.428, -1.044], [-12.524, 4.428, -1.044], [-4.174, 0.0, 1.044], [0.0, 0.0, 1.044], [-12.524, 0.0, 1.044], [-8.349, 0.0, 1.044], [-6.262, 1.476, 1.044], [-2.087, 1.476, 1.044], [-14.611, 1.476, 1.044], [-10.436, 1.476, 1.044], [-2.087, 2.952, 3.131], [-14.611, 2.952, 3.131], [-10.436, 2.952, 3.131], [-6.262, 2.952, 3.131], [-4.174, 4.428, 3.131], [0.0, 4.428, 3.131], [-12.524, 4.428, 3.131], [-8.349, 4.428, 3.131], [0.0, 0.0, 5.218], [-12.524, 0.0, 5.218], [-8.349, 0.0, 5.218], [-4.174, 0.0, 5.218], [-2.087, 1.476, 5.218], [-14.611, 1.476, 5.218], [-10.436, 1.476, 5.218], [-6.262, 1.476, 5.218], [-10.532, 2.82, 7.284], [-16.673, 4.457, 7.282], [-2.18, 3.005, 7.27], [-14.505, 2.848, 7.35], [-6.297, 2.885, 7.413], [-8.346, 4.599, 7.47], [-12.577, 4.559, 7.512], [-4.228, 4.516, 7.545], [-0.963, 0.617, 8.394], [-7.186, 0.547, 9.041], [-10.555, 4.812, 9.49], [-15.351, 1.91, 9.648], [-9.679, 1.826, 9.79], [-15.048, 4.973, 9.923], [-3.992, 5.384, 10.344], [-1.239, 5.294, 10.664], [-1.352, 2.482, 10.67], [-3.983, 2.566, 11.066], [-6.489, 5.69, 11.524], [-6.633, 2.809, 11.586], [-12.177, 1.121, 11.159], [-9.452, 3.416, 11.873], [-9.132, 0.214, 12.49], [-12.044, 4.135, 12.754], [-14.814, 1.998, 12.535], [-14.707, 4.93, 12.642], [-0.665, 5.248, 13.298], [-0.755, 2.303, 13.254], [-3.421, 2.632, 13.873], [-5.929, 5.602, 14.262], [-6.114, 2.717, 14.342], [-8.835, 3.01, 14.576], [-11.916, 1.29, 14.194], [-2.931, 5.712, 15.506], [-8.498, 0.148, 15.335], [-14.467, 5.194, 15.391], [-16.696, 2.132, 15.82], [-11.086, 4.994, 16.298], [-6.218, 1.769, 17.062], [-13.214, 2.203, 16.805], [-0.618, 5.156, 17.71], [-7.89, 4.629, 17.636], [-9.851, 1.825, 17.64], [-2.753, 2.103, 17.94], [-4.66, 4.83, 17.79], [-1.536, 2.476, 21.173], [-16.409, 5.651, 21.033], [-4.977, 2.534, 20.569], [-3.122, 5.421, 20.532], [-8.418, 2.306, 20.516], [-6.614, 5.448, 20.542], [-12.273, 2.164, 20.241], [-10.306, 5.111, 20.018], [-15.734, 2.354, 19.1], [-13.71, 5.182, 18.883], [-1.66, 4.385, 23.667], [-16.605, 1.063, 24.455], [-5.046, 4.302, 23.608], [-3.437, 1.354, 23.786], [-8.386, 4.184, 23.376], [-6.78, 1.314, 23.635], [-11.799, 3.842, 23.107], [-10.192, 1.015, 23.278], [-15.193, 3.422, 22.729], [-13.566, 0.623, 23.011]]}, "structure_relaxed_in_r2scan": {"lattice_angstrom": [[0.0, 5.904, 0.0], [-16.698, 0.0, 0.0], [0.379, -2.809, 43.897]], "species": ["P", "In", "Tm", "Tm", "Tm", "Tm", "Tm", "Tm", "Tm", "Tm", "P", "Tm", "P", "In", "P", "In", "Tm", "Tm", "Tm", "Tm", "In", "Tm", "In", "P", "Tm", "P", "P", "Tm", "Tm", "In", "Tm", "P", "Tm", "Tm", "P", "Tm", "P", "In", "P", "In", "P", "In", "P", "In", "P", "In", "In", "In", "P", "P", "In", "P", "In", "In", "In", "In", "P", "P", "P", "P", "In", "In", "In", "In", "P", "P", "P", "P", "In", "In", "In", "In", "P", "P", "P", "P", "In", "In", "In", "In", "P", "P", "P", "P", "In", "In", "In", "In", "P", "P", "P", "P", "In", "In", "In", "In", "P", "P", "P", "P", "In", "P", "In", "In", "In", "P", "P", "P", "In", "In", "Tm", "P", "In", "Tm", "Tm", "P", "Tm", "P", "P", "Tm", "In", "P", "Tm", "Tm", "Tm", "P", "Tm", "P", "Tm", "Tm", "P", "Tm", "In", "In", "P", "Tm", "Tm", "Tm", "Tm", "Tm", "Tm", "Tm", "Tm", "Tm", "In", "Tm", "Tm", "Tm", "Tm", "Tm", "Tm", "Tm", "Tm", "Tm", "Tm", "Tm", "Tm", "Tm", "Tm", "Tm", "Tm", "Tm", "Tm", "Tm", "Tm"], "cartesian_positions_angstrom": [[-0.334, 0.773, -19.285], [-2.553, 3.686, -18.478], [-10.883, 0.276, -18.83], [-14.421, 0.074, -19.035], [-3.747, 0.722, -18.316], [-7.377, 0.595, -18.232], [-12.641, 3.163, -18.69], [-9.253, 3.303, -18.338], [-5.858, 3.626, -18.023], [0.606, 2.832, -17.933], [-11.108, 4.5, -16.664], [-0.659, 5.541, -16.78], [-13.934, 1.842, -16.491], [-1.807, 2.301, -15.869], [-8.007, 1.968, -15.78], [-3.878, 4.415, -15.852], [-11.122, 1.84, -15.81], [-5.06, 1.407, -15.372], [-13.836, 4.851, -15.906], [-8.568, 4.835, -15.322], [-1.908, -0.326, -13.916], [-15.81, 1.96, -14.25], [-11.63, 4.86, -13.878], [-15.978, 4.934, -14.229], [-7.681, 2.038, -13.016], [-7.41, 4.865, -12.832], [-4.908, 1.364, -12.637], [-4.712, 4.307, -12.896], [-12.025, 1.919, -12.693], [-2.171, 2.487, -12.832], [-14.432, 4.92, -11.98], [-14.565, 1.876, -11.805], [-2.076, 5.733, -10.863], [-9.807, 4.932, -11.54], [-9.762, 1.823, -11.318], [-6.369, 0.086, -10.53], [-4.179, 4.51, -9.664], [-6.449, 2.898, -9.629], [-12.478, 4.515, -9.667], [-1.957, 2.678, -9.67], [-16.626, 4.54, -9.653], [-14.558, 2.863, -9.412], [-8.366, 4.601, -9.212], [-10.428, 2.94, -9.131], [-6.198, 1.536, -7.352], [-4.142, 5.884, -7.354], [-12.576, 5.782, -7.415], [-0.02, 5.844, -7.393], [-2.067, 1.497, -7.319], [-14.617, 1.443, -7.323], [-8.302, 0.127, -7.168], [-10.504, 1.402, -7.19], [-10.436, 2.952, -5.218], [-6.262, 2.952, -5.218], [-2.087, 2.952, -5.218], [-14.611, 2.952, -5.218], [-12.524, 4.428, -5.218], [-8.349, 4.428, -5.218], [-4.174, 4.428, -5.218], [0.0, 4.428, -5.218], [-8.349, 0.0, -3.131], [-4.174, 0.0, -3.131], [0.0, 0.0, -3.131], [-12.524, 0.0, -3.131], [-10.436, 1.476, -3.131], [-6.262, 1.476, -3.131], [-2.087, 1.476, -3.131], [-14.611, 1.476, -3.131], [-6.262, 2.952, -1.044], [-2.087, 2.952, -1.044], [-14.611, 2.952, -1.044], [-10.436, 2.952, -1.044], [-8.349, 4.428, -1.044], [-4.174, 4.428, -1.044], [0.0, 4.428, -1.044], [-12.524, 4.428, -1.044], [-4.174, 0.0, 1.044], [0.0, 0.0, 1.044], [-12.524, 0.0, 1.044], [-8.349, 0.0, 1.044], [-6.262, 1.476, 1.044], [-2.087, 1.476, 1.044], [-14.611, 1.476, 1.044], [-10.436, 1.476, 1.044], [-2.087, 2.952, 3.131], [-14.611, 2.952, 3.131], [-10.436, 2.952, 3.131], [-6.262, 2.952, 3.131], [-4.174, 4.428, 3.131], [0.0, 4.428, 3.131], [-12.524, 4.428, 3.131], [-8.349, 4.428, 3.131], [0.0, 0.0, 5.218], [-12.524, 0.0, 5.218], [-8.349, 0.0, 5.218], [-4.174, 0.0, 5.218], [-2.087, 1.476, 5.218], [-14.611, 1.476, 5.218], [-10.436, 1.476, 5.218], [-6.262, 1.476, 5.218], [-10.487, 2.889, 7.214], [-16.646, 4.442, 7.286], [-2.143, 2.958, 7.38], [-14.524, 2.845, 7.406], [-6.289, 2.875, 7.45], [-8.34, 4.591, 7.437], [-12.558, 4.54, 7.456], [-4.206, 4.504, 7.548], [-0.733, 0.642, 8.471], [-7.52, 0.624, 9.001], [-10.654, 4.797, 9.434], [-15.27, 1.873, 9.778], [-10.094, 1.796, 9.76], [-15.042, 4.895, 10.077], [-3.861, 5.278, 10.326], [-1.154, 5.182, 10.704], [-1.255, 2.362, 10.795], [-3.887, 2.519, 11.007], [-6.433, 5.653, 11.263], [-6.541, 2.772, 11.377], [-12.331, 0.737, 11.222], [-9.367, 3.402, 11.628], [-9.066, 0.118, 12.214], [-11.978, 3.822, 12.672], [-14.822, 1.825, 12.74], [-14.663, 4.685, 12.732], [-0.564, 5.074, 13.317], [-0.722, 2.159, 13.354], [-3.417, 2.622, 13.782], [-5.979, 5.584, 13.935], [-6.124, 2.742, 14.056], [-8.786, 2.929, 14.243], [-11.591, 0.919, 14.077], [-3.094, 5.681, 15.02], [-8.501, -0.008, 14.962], [-14.521, 4.785, 15.488], [-16.71, 1.566, 15.938], [-11.098, 4.609, 16.259], [-6.3, 1.629, 16.652], [-13.184, 1.877, 16.422], [-1.112, 4.506, 17.116], [-7.888, 4.444, 17.175], [-9.73, 1.57, 17.057], [-3.017, 1.7, 17.475], [-4.655, 4.567, 17.249], [-1.563, 2.953, 20.272], [-16.722, 6.142, 19.733], [-5.104, 2.843, 19.862], [-3.335, 5.689, 20.032], [-8.406, 2.567, 19.914], [-6.614, 5.801, 19.856], [-11.811, 2.623, 19.38], [-10.08, 5.475, 19.613], [-15.226, 2.905, 18.856], [-13.44, 5.542, 18.922], [-1.853, 4.85, 22.9], [-16.834, 1.674, 23.108], [-5.259, 4.669, 22.845], [-3.651, 1.802, 22.798], [-8.594, 4.605, 22.564], [-6.999, 1.674, 22.834], [-12.057, 4.416, 22.157], [-10.389, 1.528, 22.37], [-15.413, 4.345, 22.036], [-13.76, 1.423, 21.84]]}}], "notes_on_the_results": {"notes": ["in cell 1 the two interfaces together are rich in the semiconductor's anions, as the search could choose among a face's endings and add atoms; a real contact with fewer to draw on could have another barrier", "at electron barriers under 0.09 eV the Fermi level is inside r²SCAN's own conduction band, whose electrons may hold the barrier up", "in its cell the two crystals have mixed, so the interface isn't abrupt: the barrier there is that of the mixed layer found, and not of the contact's own crystal and face, and the interface energy includes the heat of that reaction, as far as this thin cell and short search let it go", "the search could add or remove atoms at the chemical potentials given, as if from a reservoir, and the interface energy includes what that gained; had the two crystals been their only source, with pure elements left over, the same cells would give −3.67 J/m², or less if those elements reacted in turn", "in cell 1 the thin contact has sheared, changed its structure or lost its order, as most atoms in its middle have left its crystal's sites, and the interface energy includes what that gained", "the learned potential has this contact's own cell up to 4% from r²SCAN's, so its choice of cells, and the strain energy that the interface energy rests on, are less sure"]}, "run_times": ["structure search with the learned potential PET-MAD, 2 runs (135 to 165 atoms): 841 to 929 s each on 16 vCPUs (AMD EPYC).", "r²SCAN relaxation in our DFT code (165 atoms): 1,586 s on 16 vCPUs (Intel Xeon).", "r²SCAN single point in our DFT code (165 atoms): 525 s on 60 vCPUs (Intel Xeon)."]}